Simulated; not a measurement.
{"formula": "EuNbF6", "space_group": "R-3m", "property": "relaxed structure and formation energy", "method": {"name": "r²SCAN", "program": "dft", "known_error": "On oxides and halides in our tests, it missed measured formation enthalpies by 0.07 eV per atom and volumes by 1% on average. Its competing phases and elements may have used any of our builds. Put on one zero, their energies agreed within 0.13 meV per atom in nine of ten, but about one magnetic run in fifty ended in another state."}, "notes": ["A learned potential took the relaxation's first steps, and DFT finished it. No distortion of lower symmetry was looked for, except any that an order of spins or orbitals brings, so the crystal may be unstable against one.", "The hull is built from a list of measured and predicted phases of these elements, in the same method. Most of those were relaxed by a learned potential and then loosely by DFT, which in a few left the potential's cell as it was.", "In our tests the cohesive energies of 22 transition metals missed by 0.4 eV per atom on average, and a compound carries its elements' errors in proportion.", "The formation energy is relative to distorted bcc Eu (antiferromagnetic in r²SCAN), bcc Nb and F₂ molecules.", "r²SCAN can make the volume of a compound of divalent Eu 5% too small.", "r²SCAN can choose the wrong magnetic order, or give one to a crystal that really has none."], "structure": {"cell": {"a": 6.3, "c": 14.579}, "sites": [["Eu", "3a", 0, 0, 0], ["Nb", "3b", 0, 0, 0.5], ["F", "18h", 0.1544, 0.8456, 0.5739]], "relaxed_in": "r²SCAN", "before_relaxation": {"source": "a calculated one, made by putting other elements into a structure from the Materials Project or the Crystallography Open Database and relaxing it with the learned potential PET-OMat", "space_group": "Fm-3m", "cell": {"a": 8.843}, "sites": [["Eu", "4a", 0, 0, 0], ["Nb", "4b", 0.5, 0.5, 0.5], ["F", "24e", 0.2697, 0, 0]]}}, "values": {"formation_energy_eV_per_atom": -3.578, "energy_above_hull_meV_per_atom": 75, "cohesive_energy_eV_per_atom": 5.31, "band_gap_eV": 0.09, "gap_is_direct": false, "least_direct_gap_eV": 0.14, "density_g_per_cm3": 3.57, "volume_Å3_per_atom": 20.88, "magnetic_order": "ferromagnetic", "kind_of_order_is_decided_in_this_method": true, "net_moment_μB_per_formula_unit": 8.0, "dimensions_of_bonding": 3, "is_polar": false, "nearest_neighbours_Å": {"Nb–F": 2.0, "Eu–F": 2.38}, "neighbours": {"Eu": "6 F at 2.38 Å [EuF₆ octahedron]", "Nb": "6 F at 2.00 Å [NbF₆ octahedron, angles 86 to 94°]", "F": "1 Nb at 2.00 Å and 1 Eu at 2.38 Å"}, "lowest_mixture_of_other_formulas": [{"formula": "EuNbF7", "space_group": "P2_1/c", "share_of_atoms": 0.562, "formation_energy_eV_per_atom": -3.68, "structure_is_by_analogy": true}, {"formula": "Eu2F5", "space_group": "C2/c", "share_of_atoms": 0.219, "formation_energy_eV_per_atom": -4.216, "structure_is_from": "our own calculations"}, {"formula": "Nb2F5", "space_group": "Im-3m", "share_of_atoms": 0.219, "formation_energy_eV_per_atom": -3.022, "structure_is_from": "the Materials Project"}], "energy_above_that_mixture_meV_per_atom": 75}, "notes_on_the_results": {"notes": ["The crystal's relaxation began in space group Fm-3m with 8 atoms in the primitive cell, and didn't keep that symmetry.", "Through its 6 F, Eu shares corners with 6 Nb. Through its 6 F, Nb shares corners with 6 Eu.", "Another structure of this formula, one from OQMD in space group Fm-3m, lies 5 meV per atom above the crystal, which counts as a tie, and has nearly the same volume.", "The starting structure's symmetry leaves electrons in a partly filled degenerate level, so strains that split it were tried too, and led to this state.", "The band gap is indirect, from the zone-boundary point k = (0, 0, 1.5) to Γ. Both edges of the gap belong to the majority spin. The least direct gap within one spin lies at Γ. r²SCAN puts europium's filled 4f states too high, so the real gap may be much wider than r²SCAN's. Here k is in the reciprocal axes of the conventional cell."]}, "run_times": {"relaxation_and_ground_state": ["r²SCAN single point, 18 runs (spin-polarised): from 15 s (8 atoms, 4×4×4 k-mesh, light settings) to 10 min (32 atoms, 32 k-points, light settings) on 4 vCPUs (Intel Xeon), summing to 41 min.", "r²SCAN single point, 4 runs (spin-polarised): from 17 s (32 atoms, 32 k-points, light settings) to 5.8 min (16 atoms, 256 k-points) on 16 vCPUs, summing to 15 min.", "r²SCAN relaxation (8 atoms, 6×6×6 k-mesh, spin-polarised, 4 steps): 69 s on 4 vCPUs (Intel Xeon).", "r²SCAN relaxation, 4 runs (spin-polarised): from 1.9 min (16 atoms, 108 k-points, 6 steps) to 9.9 min (16 atoms, 256 k-points, 2 steps) on 16 vCPUs, summing to 20 min.", "r²SCAN single point, 6 runs (spin-polarised): from 9 s (8 atoms, 5×5×5 k-mesh, light settings) to 31 s (8 atoms, 8×8×8 k-mesh) on 4 vCPUs (Intel Xeon), summing to 88 s.", "r²SCAN single point, 4 runs (16 atoms, spin-polarised): from 5 s (64 k-points, light settings) to 20 s (280 k-points) on 16 vCPUs (AMD EPYC), summing to 42 s.", "r²SCAN relaxation, with its SCF unconverged, 2 runs (16 atoms, spin-polarised): 1.8 min (108 k-points) and 2.7 min (256 k-points) on 16 vCPUs (Intel Xeon).", "r²SCAN relaxation (8 atoms, 6×6×6 k-mesh, spin-polarised, 7 steps): 12 s on 16 vCPUs (AMD EPYC).", "r²SCAN single point with band energies, 2 runs (8 atoms, 8×8×8 k-mesh, spin-polarised): 9 s (bands at 13 k-points) and 20 s (bands at 162 k-points) on 16 vCPUs (AMD EPYC).", "Together these used 14 vCPU-hours."]}}